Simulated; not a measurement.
{"formula": "WO3", "space_group": "P6_3cm", "property": "lattice thermal conductivity", "of": {"temperature_K": 300}, "method": {"name": "harmonic phonons by finite displacements in r²SCAN", "program": "Our DFT code for the forces and phonopy 4.13 for the interpolation, with our own scripts for the force constants and sums", "known_error": "In our tests of r²SCAN, 11 of 136 crystals with a measured structure had an imaginary mode, and in 7 crystals whose lowest mode was at 20i to 73i cm⁻¹, VASP's lay within 9 cm⁻¹ of it."}, "notes": ["The values leave out spin–orbit coupling.", "The remaining notes are on the crystal's structure and ground state.", "The gap in r²SCAN is typically 20 to 30% too narrow, by our tests.", "With spin–orbit coupling a gap in r²SCAN is usually too narrow, so it needn't be nearer the real one than the gap without."], "caution": "Some of these results are doubtful; see the notes after them.", "structure": {"cell": {"a": 7.385, "c": 7.674}, "sites": [["W", "6c", 0.471, 0, 0], ["O", "6c", 0.4969, 0, 0.2303], ["O", "12d", 0.2086, 0.4253, 0.4775]], "relaxed_in": "r²SCAN", "starting_structure": "a calculated one from the Materials Project"}, "values": {"conductivity_W_per_m_K": null}, "ground_state": {"method": "r²SCAN", "program": "our DFT code", "energy_above_hull_meV_per_atom": 11, "magnetic_order": "none"}, "notes_on_the_results": {"notes": ["No conductivity was calculated, since the Boltzmann equation needs every phonon to be real.", "There are imaginary modes at 2 of the 4 wavevectors that were calculated. The lowest calculated mode is 35i cm⁻¹ at Γ. It has 96% of its kinetic energy on O. O moves furthest. So the crystal would distort at 0 K, unless zero-point motion prevents it. Heat can make such a structure stable, which harmonic phonons can't show.", "The remaining notes are on the crystal's structure and ground state.", "The crystal lies 11 meV per atom above another structure of this formula, a measured one (COD 2106293) in space group P-1."]}, "run_times": {"this_property": ["Our DFT code, r²SCAN single point (24 atoms, 144 k-points): 37 s on 4 vCPUs (AMD EPYC).", "Our DFT code, r²SCAN single point, 59 runs: from 16 s (24 atoms, 144 k-points) to 2.2 min (48 atoms, 72 k-points) on 16 vCPUs (AMD EPYC), summing to 63 min.", "Our DFT code, r²SCAN DFPT permittivity and Born charges with their ground state (24 atoms, 4×4×4 k-mesh, further k-points of its own for the field's response): 47 s on 16 vCPUs (AMD EPYC).", "phonopy, phonon spectrum and thermal properties from given force constants (24 atoms): 5 s on 4 vCPUs (AMD EPYC).", "phonopy, phonon density of states from given force constants (24 atoms): 3 s on 4 vCPUs (AMD EPYC).", "Together these used 17 vCPU-hours."]}}